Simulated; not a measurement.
{"material": "amorphous SiO₂/largely crystalline HfO₂ with an oxide layer of 75% W and 25% Mo", "family": "dipole layers between amorphous silica and largely crystalline hafnia", "design": {"dopant": "W", "codopant": "Mo", "share": 25}, "added_cations_1e14_per_cm2": {"Mo": 1.81, "W": 5.44}, "method": "Learned potentials made this structure. NEP89 quenched the two films, and PET-MAD relaxed them, and then, with every mass set to 25 u, melted the middle of the stack at 5000 K, held it at 3200 K for 4.5 ps, cooled it to 1400 K in 9 ps and then to 100 K, and relaxed it. r²SCAN at 500 eV (PAW, Γ point, dipole correction) then relaxed it for up to 12 steps, towards 0.12 eV/Å. Atoms tagged 0 stayed where the potentials put them, and those tagged 2 moved as one body. The undoped stacks' and crystalline oxides' values were calculated beforehand in the DFT code, with the same PAW files. A threshold shift is the vacuum step of a blank, which is the same stack with a layer of HfO₂, less this stack's.", "check_against_measurements": "This method missed its check: for six elements, differences between mean shifts were 0.32 V off, where 0.25 was allowed and predicting no change gives 0.44. That supports a large change's direction, and not its size. The other quantities are unchecked. No measured shift was compared for Mo. No measured shift was compared for W.", "limits": "There is no silicon channel, gate metal or fixed charge, and the layer was put at the interface by hand. The potentials have no explicit long-range electrostatics. PET-MAD's energies favour large dipoles more than r²SCAN's do, so it probably exaggerates differences between layers. The slab's free faces can set its gap. The melt's height is fixed by an assumed volume for each oxide, which the added thickness mostly repeats.", "note": "This is one small glass. Its step scatters from glass to glass by 0.6 to 1.2 V, depending on the layer, so only the mean of many is a prediction. A state's shares are as the DFT code divides it among the atoms, and another division would give other shares.", "zero_of_the_shifts": "The blank only adds HfO₂ to HfO₂, which should shift nothing, yet its vacuum step lies 0.26 ± 0.05 V from that of the stack with no layer, for an unknown cause. So the zero of these shifts is unsure by about that much, and those from the blank were mostly more negative than the measured ones. This layer's mean shift is negative from the blank and positive from the stack with no layer, so the calculation doesn't show which way it moves a threshold.", "threshold_shift_of_all_cells_V": {"mean": -0.197, "standard_error": 0.074, "cells": 125, "mean_from_the_stack_with_no_layer": 0.069}, "r2SCAN": {"vacuum_step_hafnia_less_silica_eV": -1.091, "slab_gap_eV": 2.681, "highest_filled_state_shares": {"O": 0.95, "Si": 0.0, "Hf": 0.05, "Mo": 0.0, "W": 0.0}, "lowest_empty_state_shares": {"O": 0.39, "Si": 0.02, "Hf": 0.01, "Mo": 0.21, "W": 0.37}, "threshold_shift_V": -0.604, "largest_force_left_eV_per_angstrom": 0.204, "dopants": {"Mo": {"effective_coordination_number": 4.19, "oxygen_bond_angstrom": 1.812, "share_of_its_oxygens_on_Si": 0.0, "share_of_its_oxygens_on_Hf": 0.67}, "W": {"effective_coordination_number": 4.45, "oxygen_bond_angstrom": 1.828, "share_of_its_oxygens_on_Si": 0.19, "share_of_its_oxygens_on_Hf": 0.59}}, "Si_O_Si_bridges": 45, "oxygens_on_one_Si": 6, "O_O_bonds": 0}, "structure_from_the_learned_potentials": {"cell_angstrom": [10.5, 10.5, 31.0], "elements": "O O O O O Si Si O O O O O O O Si O O Si O O O Si Si Si Si O O Si O O O Si O Si O O O O O O O Si O O O Si O Si O O Si Si O O Si O Si O O Si Si O O O Si O Si O O Si O Si O O O O Hf Hf O Hf Hf O O O O O O O O Hf O O Hf Hf O Hf O Hf Hf O O O Hf O Hf Hf O Hf O Hf O O O O Hf O Hf Hf O Hf O Hf O Hf O O O O O O O O O O O O O O O Hf Hf Hf O O O Mo O O O O O W O O O O O O O O O O O O Mo O O W O O W O W W O W", "tags": "00010000110000011110000101110100111110010010011010111110110100111001111021121221221111122221212221111121122211212212122211121112221211222121211211111111111111111111111111111111", "positions_angstrom": [[8.595, 2.858, 5.319], [7.49, 2.323, 7.63], [4.572, 2.184, 7.914], [2.398, 6.424, 11.837], [8.938, 7.068, 8.571], [7.246, 3.088, 6.22], [4.482, 1.883, 6.325], [7.182, 4.684, 6.503], [7.845, 1.511, 11.638], [4.57, 0.056, 9.689], [0.291, 10.341, 7.984], [3.583, 8.041, 5.867], [9.866, 8.601, 6.278], [5.073, 6.066, 6.432], [10.054, 2.414, 5.922], [9.148, 3.49, 12.334], [10.228, 5.554, 11.734], [4.372, 1.671, 9.464], [2.86, 2.117, 9.991], [5.875, 2.416, 5.64], [7.478, 7.368, 6.469], [3.532, 6.531, 6.471], [8.811, 2.454, 8.552], [3.839, 6.438, 10.998], [6.568, 6.095, 7.006], [9.087, 3.623, 9.686], [2.262, 9.686, 10.532], [1.83, 2.247, 11.268], [2.935, 6.519, 7.992], [3.589, 5.18, 9.959], [10.207, 0.818, 5.584], [3.209, 9.513, 6.455], [1.764, 3.808, 11.715], [8.199, 9.016, 11.501], [1.259, 9.35, 12.866], [0.239, 1.777, 11.142], [8.92, 1.119, 9.365], [2.65, 5.409, 5.658], [6.499, 6.269, 8.627], [5.582, 2.282, 10.352], [4.184, 0.282, 6.08], [2.167, 3.931, 6.199], [1.034, 5.538, 9.756], [8.343, 9.506, 8.096], [10.048, 2.59, 7.532], [7.727, 6.662, 9.62], [2.407, 1.177, 12.352], [9.527, 10.202, 8.994], [7.485, 7.898, 10.594], [0.786, 3.398, 5.495], [1.278, 5.34, 11.376], [2.514, 10.068, 12.096], [9.42, 9.546, 10.488], [4.077, 7.846, 10.184], [9.104, 4.528, 11.082], [2.064, 4.099, 7.833], [3.546, 9.283, 9.611], [9.155, 8.884, 12.832], [1.741, 9.798, 5.86], [9.365, 1.926, 12.041], [8.673, 8.107, 7.302], [3.147, 9.31, 8.057], [7.884, 5.488, 10.71], [5.545, 9.468, 14.438], [5.495, 10.057, 12.956], [3.262, 2.797, 5.794], [2.335, 5.307, 8.904], [4.002, 9.562, 12.456], [5.498, 1.181, 12.798], [6.323, 2.146, 11.799], [6.804, 9.62, 12.098], [0.245, 10.005, 6.394], [3.978, 2.806, 25.614], [2.426, 0.752, 19.788], [1.925, 6.4, 18.416], [1.536, 2.805, 25.675], [9.176, 1.181, 21.507], [2.686, 4.554, 25.249], [9.186, 8.054, 23.66], [8.856, 8.58, 17.21], [0.097, 6.304, 24.15], [9.226, 9.809, 25.61], [8.141, 6.013, 21.291], [2.538, 6.173, 22.144], [2.63, 2.569, 21.479], [4.874, 1.252, 20.063], [9.982, 6.859, 17.127], [9.226, 2.809, 25.613], [6.784, 2.806, 25.667], [2.685, 1.054, 25.248], [6.466, 1.057, 23.849], [5.369, 10.148, 18.343], [7.932, 4.556, 25.242], [3.382, 4.529, 21.595], [1.536, 9.803, 25.673], [0.099, 2.806, 24.144], [9.188, 1.063, 23.657], [3.845, 1.179, 18.235], [3.53, 0.749, 21.65], [7.364, 0.639, 20.704], [7.004, 8.309, 16.84], [10.274, 1.7, 19.763], [2.685, 8.053, 25.25], [2.949, 3.445, 15.452], [2.52, 8.025, 21.542], [5.347, 6.307, 24.14], [6.461, 4.557, 23.85], [7.932, 8.055, 25.242], [0.817, 7.804, 20.369], [6.446, 2.586, 20.454], [3.938, 1.057, 23.663], [1.004, 8.949, 17.636], [6.785, 6.307, 25.666], [3.978, 9.809, 25.62], [9.299, 7.965, 21.392], [3.937, 8.06, 23.663], [3.931, 6.746, 18.561], [7.935, 1.057, 25.24], [1.214, 1.055, 23.859], [0.101, 9.804, 24.144], [10.364, 6.317, 22.112], [9.73, 4.521, 21.46], [5.098, 9.936, 21.984], [5.348, 2.806, 24.141], [5.365, 6.205, 21.957], [1.14, 10.37, 15.193], [0.006, 2.7, 22.084], [1.212, 4.557, 23.863], [1.538, 6.304, 25.681], [3.981, 6.307, 25.617], [9.902, 9.823, 21.878], [6.786, 9.807, 25.668], [2.248, 9.878, 22.132], [5.941, 7.259, 19.181], [9.183, 4.562, 23.658], [3.934, 4.56, 23.66], [9.226, 6.306, 25.622], [1.262, 4.204, 20.482], [1.214, 8.051, 23.861], [5.956, 9.591, 20.245], [5.347, 9.807, 24.144], [5.458, 9.44, 16.391], [5.877, 3.642, 14.894], [6.463, 8.057, 23.851], [3.809, 8.206, 16.986], [2.166, 9.101, 16.341], [3.462, 0.112, 16.555], [6.622, 0.721, 16.182], [8.8, 10.499, 17.869], [4.749, 2.712, 17.369], [4.376, 5.518, 14.534], [7.916, 1.437, 17.192], [8.98, 2.355, 16.224], [5.162, 3.052, 21.959], [9.889, 5.365, 19.472], [4.449, 5.441, 17.146], [7.265, 2.441, 18.532], [9.416, 9.178, 15.342], [6.534, 4.622, 19.863], [8.179, 3.075, 21.336], [3.826, 8.289, 20.09], [5.066, 6.078, 11.966], [4.028, 5.259, 19.9], [2.169, 2.72, 18.339], [6.474, 6.221, 20.581], [1.858, 7.886, 15.214], [7.091, 6.06, 13.902], [0.2, 6.783, 18.79], [9.717, 1.012, 13.401], [9.206, 8.035, 19.216], [4.455, 3.997, 16.023], [6.356, 3.653, 12.363], [10.332, 9.888, 13.959], [1.421, 2.441, 19.915], [7.28, 8.294, 21.026], [5.766, 5.098, 13.463]]}, "structure_after_r2SCAN": {"cell_angstrom": [10.5, 10.5, 31.0], "elements": "O O O O O Si Si O O O O O O O Si O O Si O O O Si Si Si Si O O Si O O O Si O Si O O O O O O O Si O O O Si O Si O O Si Si O O Si O Si O O Si Si O O O Si O Si O O Si O Si O O O O Hf Hf O Hf Hf O O O O O O O O Hf O O Hf Hf O Hf O Hf Hf O O O Hf O Hf Hf O Hf O Hf O O O O Hf O Hf Hf O Hf O Hf O Hf O O O O O O O O O O O O O O O Hf Hf Hf O O O Mo O O O O O W O O O O O O O O O O O O Mo O O W O O W O W W O W", "tags": "00010000110000011110000101110100111110010010011010111110110100111001111021121221221111122221212221111121122211212212122211121112221211222121211211111111111111111111111111111111", "positions_angstrom": [[8.595, 2.858, 5.319], [7.49, 2.323, 7.63], [4.572, 2.184, 7.914], [2.378, 6.443, 11.829], [8.938, 7.068, 8.571], [7.246, 3.088, 6.22], [4.482, 1.883, 6.325], [7.182, 4.684, 6.503], [7.812, 1.57, 11.596], [4.565, 0.08, 9.691], [0.291, 10.341, 7.984], [3.583, 8.041, 5.867], [9.866, 8.601, 6.278], [5.073, 6.066, 6.432], [10.054, 2.414, 5.922], [9.14, 3.52, 12.321], [10.208, 5.587, 11.709], [4.358, 1.694, 9.463], [2.839, 2.132, 9.969], [5.875, 2.416, 5.64], [7.478, 7.368, 6.469], [3.532, 6.531, 6.471], [8.811, 2.454, 8.552], [3.82, 6.46, 10.998], [6.568, 6.095, 7.006], [9.076, 3.631, 9.681], [2.264, 9.708, 10.548], [1.816, 2.266, 11.248], [2.935, 6.519, 7.992], [3.581, 5.193, 9.966], [10.207, 0.818, 5.584], [3.209, 9.513, 6.455], [1.747, 3.826, 11.706], [8.204, 9.02, 11.52], [1.304, 9.377, 12.917], [0.228, 1.804, 11.107], [8.919, 1.118, 9.36], [2.65, 5.409, 5.658], [6.499, 6.269, 8.627], [5.545, 2.339, 10.352], [4.184, 0.282, 6.08], [2.167, 3.931, 6.199], [1.029, 5.547, 9.744], [8.343, 9.506, 8.096], [10.048, 2.59, 7.532], [7.719, 6.68, 9.62], [2.402, 1.208, 12.34], [9.527, 10.202, 8.994], [7.479, 7.92, 10.597], [0.786, 3.398, 5.495], [1.258, 5.358, 11.368], [2.532, 10.093, 12.111], [9.417, 9.557, 10.496], [4.065, 7.866, 10.185], [9.088, 4.553, 11.071], [2.064, 4.099, 7.833], [3.54, 9.306, 9.615], [9.193, 8.881, 12.835], [1.741, 9.798, 5.86], [9.34, 1.967, 11.984], [8.673, 8.107, 7.302], [3.147, 9.31, 8.057], [7.86, 5.498, 10.698], [5.516, 9.643, 14.519], [5.504, 10.106, 12.991], [3.262, 2.797, 5.794], [2.335, 5.307, 8.904], [4.024, 9.592, 12.468], [5.494, 1.217, 12.778], [6.295, 2.207, 11.791], [6.832, 9.625, 12.174], [0.245, 10.005, 6.394], [3.965, 3.35, 25.727], [2.477, 1.241, 19.87], [1.812, 6.883, 18.542], [1.523, 3.35, 25.788], [9.183, 1.729, 21.63], [2.672, 5.099, 25.362], [9.173, 8.599, 23.773], [8.793, 9.188, 17.311], [0.084, 6.848, 24.263], [9.213, 10.354, 25.723], [8.087, 6.627, 21.606], [2.516, 6.618, 22.12], [2.594, 3.208, 21.403], [4.9, 1.836, 20.087], [9.827, 7.407, 17.256], [9.213, 3.353, 25.726], [6.771, 3.351, 25.78], [2.671, 1.599, 25.361], [6.452, 1.602, 23.962], [5.293, 10.608, 18.432], [7.918, 5.101, 25.354], [3.54, 5.046, 21.694], [1.523, 10.347, 25.786], [0.086, 3.351, 24.257], [9.175, 1.607, 23.77], [3.793, 1.63, 18.264], [3.547, 1.352, 21.72], [7.389, 1.224, 20.733], [6.956, 8.826, 17.008], [10.293, 1.962, 19.897], [2.672, 8.598, 25.363], [2.699, 4.374, 15.634], [2.406, 8.538, 21.689], [5.334, 6.851, 24.253], [6.448, 5.102, 23.963], [7.919, 8.6, 25.355], [0.717, 8.413, 20.48], [6.454, 3.19, 20.441], [3.925, 1.602, 23.776], [0.928, 9.41, 17.738], [6.772, 6.852, 25.779], [3.965, 10.354, 25.733], [9.291, 8.517, 21.508], [3.923, 8.605, 23.776], [3.842, 7.178, 18.711], [7.922, 1.602, 25.353], [1.2, 1.6, 23.972], [0.087, 10.349, 24.256], [10.39, 6.874, 22.223], [9.678, 5.086, 21.562], [5.101, 10.506, 22.023], [5.334, 3.351, 24.254], [5.276, 6.669, 22.04], [1.138, 10.585, 15.14], [-0.042, 3.256, 22.214], [1.198, 5.102, 23.976], [1.525, 6.848, 25.794], [3.968, 6.851, 25.73], [9.883, 10.361, 22.044], [6.773, 10.352, 25.781], [2.316, 10.451, 22.227], [5.821, 7.84, 19.374], [9.17, 5.107, 23.771], [3.921, 5.105, 23.773], [9.213, 6.85, 25.734], [0.836, 4.561, 20.286], [1.2, 8.595, 23.974], [6.027, 10.243, 20.314], [5.334, 10.352, 24.257], [5.357, 9.827, 16.474], [5.596, 3.832, 14.864], [6.45, 8.602, 23.964], [3.75, 8.608, 17.089], [2.087, 9.457, 16.416], [3.369, 0.498, 16.627], [6.317, 1.188, 16.175], [8.769, 11.212, 17.576], [4.556, 3.196, 17.323], [4.655, 6.028, 14.625], [7.646, 2.034, 17.032], [8.476, 3.046, 15.938], [5.194, 3.555, 22.046], [9.7, 6.138, 19.667], [4.558, 5.955, 17.25], [7.11, 2.97, 18.487], [9.376, 9.441, 15.343], [6.596, 5.271, 19.968], [8.185, 3.624, 21.334], [3.564, 8.653, 20.159], [5.052, 6.114, 11.965], [3.976, 5.58, 19.882], [2.017, 3.062, 18.256], [6.491, 6.845, 20.744], [1.796, 8.107, 15.44], [7.308, 5.988, 13.738], [0.126, 7.426, 18.878], [9.688, 1.054, 13.342], [9.162, 8.786, 19.293], [4.328, 4.594, 16.069], [6.306, 3.695, 12.394], [10.322, 9.957, 13.925], [1.352, 2.883, 19.876], [7.264, 8.842, 21.107], [5.826, 5.209, 13.474]]}, "run_times": ["melt and quench of 2 cells with the learned potential PET-MAD, 64 runs (176 atoms): 2,081 to 5,469 s each on 4 vCPUs (AMD EPYC, Intel Xeon).", "r²SCAN relaxation, 127 runs (176 atoms): 154 to 815 s each on 16 vCPUs (AMD EPYC, Intel Xeon).", "HSE06 single point, 4 runs (176 atoms): 682 to 804 s each on 16 vCPUs (AMD EPYC, Intel Xeon)."]}